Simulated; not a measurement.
{"material": "Ba(110) on Al-ended Ti₃AlC₂(0001) (312 MAX structure)", "family": "metal films on conducting carbides and nitrides", "design": {"metal": "Ba(110)", "substrate": "Ti3AlC2(0001):Al"}, "interface": "Ba(110) on Al-ended Ti₃AlC₂(0001) (312 MAX structure)", "metal_structure": "bcc", "model": "A clean film on a clean face, at 0 K. It is strained to a common cell with at least six of its atoms to a layer, and never to a smaller one or a multiple of that, even where the two lattices match, so it usually meets the face at many different sites. The work of adhesion is the work to part them, or twice the metal's surface energy if that is less. The contact angle follows from it by the Young–Dupré equation.", "method": "r²SCAN+rVV10 with PAW at 450 eV, in the DFT code. The learned potential PET-MAD searched for the face's reconstruction and the film's placing, and DFT relaxed the lowest that it found, with the ceramic's lower half held and the film's outer layers rigid. There is no dipole correction. The metal's surface energy is for the film's own strain, by r²SCAN+rVV10, with its own PAW datasets and a smooth cutoff centred on 300 eV. The crystal was strained in the plane as the film is, and its planes' spacing was relaxed. A slab of eight such planes, with one cell in the plane and so no room to reconstruct, was relaxed, and counted from that crystal. With no strain that method gives 0.40 J/m², against 0.40 at 450 eV in the DFT code. Each material's crystal, the ceramic's surface energy and an insulator's band edges were calculated once beforehand, and aren't among this design's timed runs. The crystals and edges are from the DFT code, and a surface energy whose method isn't given above is from the DFT code.", "check_against_measurements": {"summary": "The work of adhesion was compared with published wetting, mostly read at second hand (Samsonov 1980, Xiao 1996, Nicholas 1998, Frage 2002, and others). Nearly all is of liquid drops, whose works were divided by 0.78, the median ratio of the liquids' measured tensions to the calculated surface energies. Only six pairs on these crystals were scored, too few for a verdict. Changes between Ag, Cu, Co and Ni on TiN were 0.89 J/m² off, against 1.68 for predicting none. The one change of substrate was 2.7 J/m² off, against a single doubtful angle for Co on ZrN, so the least change is supported only for a change of metal. On TiN and TiC, Ag, Cu, Co and Sn came out 0.5 to 1.2 J/m² too high. Pairs that reacted in the laboratory or were disputed were left out, though some are allowed here, such as Co on TiC. The angle was not scored, and the height is unchecked. Those six are all on the rock salt structure. Two that were found later, Cu on Mo₂C and Ag on Ti₂SnC, were missed by 0.1 and 0.2 J/m². The second was calculated to wet fully, so its value is just twice silver's surface energy. The other structures are unchecked, as are films of Sb, Bi and compounds.", "properties": {"work of adhesion": {"bar": "missed, with an error in a change of 1.30 J/m² where at most 0.45 was allowed, on 4 independent changes where 8 were needed", "least_change_taken_as_resolved": "1.5 J/m²"}}}, "warnings": ["This face's ending names its highest atoms, or an ionic crystal's highest cation, which needn't make up its whole outer plane."], "caution": "Some of these results are doubtful; see the notes after them.", "work_of_adhesion_J_per_m2": 0.88, "work_to_part_J_per_m2": 1.47, "work_to_part_before_sides_relax_J_per_m2": 1.66, "work_to_part_by_PET_MAD_J_per_m2": 1.42, "given_back_as_sides_relax_J_per_m2": {"film": 0.03, "ceramic": 0.15}, "contact_angle_degrees": 0, "metal_surface_energy_J_per_m2": 0.44, "ceramic_surface_energy_mean_of_both_faces_J_per_m2": 2.29, "first_layer_above_highest_ceramic_atom_angstrom": 2.77, "first_layer_to_nearest_ceramic_atom": {"Ba–Ti": {"least_angstrom": 5.24, "mean_angstrom": 5.31, "film_atoms": 6, "film_atoms_near_the_least": 6, "near_means_within_angstrom": 0.35}, "Ba–C": {"least_angstrom": 6.06, "mean_angstrom": 6.39, "film_atoms": 6, "film_atoms_near_the_least": 2, "near_means_within_angstrom": 0.35}, "Ba–Al": {"least_angstrom": 3.23, "mean_angstrom": 3.34, "film_atoms": 6, "film_atoms_near_the_least": 6, "near_means_within_angstrom": 0.35}}, "in_the_top_angstrom_of_a_cell_of_the_bare_face": "1 Al", "area_angstrom2": 97.6, "film_principal_strains": [-0.0236, -0.0613], "angle_as_laid_between_film_shortest_in_plane_bond_and_face_shortest_repeat_degrees": 0.0, "k_mesh": [3, 2, 1], "crystals": ["Ti₃AlC₂ is indexed in P63/mmc, with a = 3.064 Å, c = 18.600 Å, as DFT relaxed it. It started from the Materials Project's entry mp-3747, which PET-MAD relaxed first."], "structure_relaxed_by_PET_MAD": {"cell_angstrom": [[-7.66, 2.653, 0.0], [-6.128, -10.614, 0.0], [0.0, 0.0, 41.061]], "elements": ["Ti", "Ti", "Ti", "Ti", "Ti", "Ti", "Ti", "Ti", "Ti", "Ti", "Ti", "Ti", "C", "C", "C", "C", "C", "C", "C", "C", "C", "C", "C", "C", "Ti", "Ti", "Ti", "Ti", "Ti", "Ti", "Ti", "Ti", "Ti", "Ti", "Ti", "Ti", "C", "C", "C", "C", "C", "C", "C", "C", "C", "C", "C", "C", "Ti", "Ti", "Ti", "Ti", "Ti", "Ti", "Ti", "Ti", "Ti", "Ti", "Ti", "Ti", "Al", "Al", "Al", "Al", "Al", "Al", "Al", "Al", "Al", "Al", "Al", "Al", "Ti", "Ti", "Ti", "Ti", "Ti", "Ti", "Ti", "Ti", "Ti", "Ti", "Ti", "Ti", "C", "C", "C", "C", "C", "C", "C", "C", "C", "C", "C", "C", "Ti", "Ti", "Ti", "Ti", "Ti", "Ti", "Ti", "Ti", "Ti", "Ti", "Ti", "Ti", "C", "C", "C", "C", "C", "C", "C", "C", "C", "C", "C", "C", "Ti", "Ti", "Ti", "Ti", "Ti", "Ti", "Ti", "Ti", "Ti", "Ti", "Ti", "Ti", "Al", "Al", "Al", "Al", "Al", "Al", "Al", "Al", "Al", "Al", "Al", "Al", "Ba", "Ba", "Ba", "Ba", "Ba", "Ba", "Ba", "Ba", "Ba", "Ba", "Ba", "Ba", "Ba", "Ba", "Ba", "Ba", "Ba", "Ba", "Ba", "Ba", "Ba", "Ba", "Ba", "Ba"], "positions_angstrom": [[-7.66, -6.191, 5.5], [-10.724, -6.191, 5.5], [-6.128, -8.845, 5.5], [-6.128, -3.538, 5.5], [-9.192, -3.538, 5.5], [-4.596, -6.191, 5.5], [-4.596, -0.884, 5.5], [-7.66, -0.884, 5.5], [-3.064, -3.538, 5.5], [-9.192, -8.845, 5.5], [-6.128, 1.769, 5.5], [-1.532, -0.884, 5.5], [-6.128, -7.076, 6.523], [-9.192, -7.076, 6.523], [-12.255, -7.076, 6.523], [-4.596, -4.422, 6.523], [-7.66, -4.422, 6.523], [-10.724, -4.422, 6.523], [-3.064, -1.769, 6.523], [-6.128, -1.769, 6.523], [-9.192, -1.769, 6.523], [-7.66, -9.729, 6.523], [-4.596, 0.884, 6.523], [-7.66, 0.884, 6.523], [-12.256, -5.307, 7.852], [-7.66, -7.961, 7.852], [-10.724, -7.961, 7.852], [-10.724, -2.654, 7.852], [-6.128, -5.307, 7.852], [-9.192, -5.307, 7.852], [-9.192, -0.0, 7.852], [-4.596, -2.654, 7.852], [-7.66, -2.654, 7.852], [-7.66, 2.653, 7.852], [-3.064, -0.0, 7.852], [-6.128, -0.0, 7.852], [-7.66, -6.192, 9.13], [-10.724, -6.192, 9.13], [-6.128, -8.845, 9.13], [-6.128, -3.538, 9.13], [-9.192, -3.538, 9.13], [-4.596, -6.192, 9.13], [-4.596, -0.885, 9.13], [-7.66, -0.885, 9.13], [-3.064, -3.538, 9.13], [-9.192, -8.845, 9.13], [-6.128, 1.769, 9.13], [-1.532, -0.885, 9.13], [-6.128, -7.076, 10.205], [-9.192, -7.076, 10.205], [-12.256, -7.076, 10.205], [-4.596, -4.423, 10.205], [-7.66, -4.423, 10.205], [-10.724, -4.423, 10.205], [-3.064, -1.769, 10.205], [-6.128, -1.769, 10.205], [-9.192, -1.769, 10.205], [-7.66, -9.73, 10.205], [-4.596, 0.884, 10.205], [-7.66, 0.884, 10.205], [-4.596, -7.96, 12.492], [-7.66, -7.96, 12.492], [-10.724, -7.96, 12.492], [-3.064, -5.307, 12.492], [-6.128, -5.307, 12.492], [-9.192, -5.307, 12.492], [-1.532, -2.653, 12.492], [-4.596, -2.653, 12.492], [-7.66, -2.653, 12.492], [0.0, 0.0, 12.492], [-3.064, -0.0, 12.492], [-6.128, -0.0, 12.492], [-6.127, -7.084, 14.785], [-9.192, -7.08, 14.79], [-12.253, -7.079, 14.792], [-4.591, -4.427, 14.774], [-7.66, -4.428, 14.779], [-10.722, -4.43, 14.783], [-3.054, -1.766, 14.78], [-6.124, -1.766, 14.776], [-9.186, -1.77, 14.778], [-7.654, -9.73, 14.791], [-4.592, 0.888, 14.788], [-7.653, 0.887, 14.787], [-7.664, -6.199, 15.859], [-10.722, -6.197, 15.868], [-6.125, -8.851, 15.87], [-6.128, -3.54, 15.842], [-9.189, -3.546, 15.854], [-4.594, -6.199, 15.853], [-4.59, -0.88, 15.851], [-7.653, -0.885, 15.855], [-3.054, -3.541, 15.847], [-9.189, -8.845, 15.867], [-6.123, 1.77, 15.87], [-1.522, -0.885, 15.865], [-4.588, -7.97, 17.167], [-7.667, -7.964, 17.176], [-10.72, -7.957, 17.191], [-3.048, -5.318, 17.144], [-6.14, -5.311, 17.136], [-9.198, -5.311, 17.18], [-1.511, -2.655, 17.161], [-4.592, -2.648, 17.12], [-7.666, -2.654, 17.155], [0.01, -0.002, 17.186], [-3.05, 0.009, 17.163], [-6.126, 0.009, 17.167], [-6.14, -7.075, 18.43], [-9.197, -7.081, 18.492], [-12.245, -7.079, 18.49], [-4.596, -4.418, 18.377], [-7.678, -4.423, 18.449], [-10.709, -4.429, 18.466], [-3.043, -1.768, 18.414], [-6.131, -1.761, 18.419], [-9.171, -1.783, 18.454], [-7.654, -9.736, 18.478], [-4.586, 0.894, 18.462], [-7.644, 0.873, 18.49], [-7.662, -6.181, 19.55], [-10.724, -6.186, 19.595], [-6.123, -8.823, 19.541], [-6.126, -3.53, 19.468], [-9.19, -3.53, 19.584], [-4.608, -6.167, 19.467], [-4.576, -0.897, 19.484], [-7.645, -0.901, 19.568], [-3.069, -3.544, 19.464], [-9.18, -8.864, 19.585], [-6.116, 1.761, 19.582], [-1.521, -0.905, 19.555], [-4.657, -7.712, 21.794], [-7.611, -7.87, 21.869], [-10.671, -8.077, 21.915], [-3.279, -5.224, 21.735], [-6.102, -5.2, 21.67], [-9.204, -5.328, 22.002], [-1.734, -2.841, 21.876], [-4.596, -2.691, 21.565], [-7.481, -2.688, 21.946], [-0.016, 0.199, 21.926], [-3.069, -0.216, 21.806], [-5.891, -0.123, 21.86], [-15.717, -13.504, 24.739], [-13.751, -9.892, 24.632], [-11.722, -6.431, 24.75], [-18.549, -10.293, 24.69], [-16.515, -6.716, 24.756], [-20.614, -13.89, 24.757], [-18.174, -13.667, 28.438], [-16.123, -10.137, 28.409], [-14.112, -6.592, 28.443], [-13.307, -13.231, 28.413], [-11.283, -9.699, 28.427], [-9.252, -6.14, 28.463], [-15.739, -13.46, 32.019], [-13.696, -9.922, 32.019], [-11.654, -6.384, 32.019], [-18.547, -10.364, 32.019], [-16.505, -6.826, 32.019], [-20.59, -13.902, 32.019], [-18.164, -13.681, 35.561], [-16.122, -10.143, 35.561], [-14.079, -6.605, 35.561], [-13.313, -13.238, 35.561], [-11.27, -9.7, 35.561], [-9.228, -6.162, 35.561]]}, "structure_relaxed_by_DFT": {"cell_angstrom": [[-7.66, 2.653, 0.0], [-6.128, -10.614, 0.0], [0.0, 0.0, 41.061]], "elements": ["Ti", "Ti", "Ti", "Ti", "Ti", "Ti", "Ti", "Ti", "Ti", "Ti", "Ti", "Ti", "C", "C", "C", "C", "C", "C", "C", "C", "C", "C", "C", "C", "Ti", "Ti", "Ti", "Ti", "Ti", "Ti", "Ti", "Ti", "Ti", "Ti", "Ti", "Ti", "C", "C", "C", "C", "C", "C", "C", "C", "C", "C", "C", "C", "Ti", "Ti", "Ti", "Ti", "Ti", "Ti", "Ti", "Ti", "Ti", "Ti", "Ti", "Ti", "Al", "Al", "Al", "Al", "Al", "Al", "Al", "Al", "Al", "Al", "Al", "Al", "Ti", "Ti", "Ti", "Ti", "Ti", "Ti", "Ti", "Ti", "Ti", "Ti", "Ti", "Ti", "C", "C", "C", "C", "C", "C", "C", "C", "C", "C", "C", "C", "Ti", "Ti", "Ti", "Ti", "Ti", "Ti", "Ti", "Ti", "Ti", "Ti", "Ti", "Ti", "C", "C", "C", "C", "C", "C", "C", "C", "C", "C", "C", "C", "Ti", "Ti", "Ti", "Ti", "Ti", "Ti", "Ti", "Ti", "Ti", "Ti", "Ti", "Ti", "Al", "Al", "Al", "Al", "Al", "Al", "Al", "Al", "Al", "Al", "Al", "Al", "Ba", "Ba", "Ba", "Ba", "Ba", "Ba", "Ba", "Ba", "Ba", "Ba", "Ba", "Ba", "Ba", "Ba", "Ba", "Ba", "Ba", "Ba", "Ba", "Ba", "Ba", "Ba", "Ba", "Ba"], "positions_angstrom": [[-7.66, -6.191, 5.5], [-10.724, -6.191, 5.5], [-6.128, -8.845, 5.5], [-6.128, -3.538, 5.5], [-9.192, -3.538, 5.5], [-4.596, -6.191, 5.5], [-4.596, -0.884, 5.5], [-7.66, -0.884, 5.5], [-3.064, -3.538, 5.5], [-9.192, -8.845, 5.5], [-6.128, 1.769, 5.5], [-1.532, -0.884, 5.5], [-6.128, -7.076, 6.523], [-9.192, -7.076, 6.523], [-12.255, -7.076, 6.523], [-4.596, -4.422, 6.523], [-7.66, -4.422, 6.523], [-10.724, -4.422, 6.523], [-3.064, -1.769, 6.523], [-6.128, -1.769, 6.523], [-9.192, -1.769, 6.523], [-7.66, -9.729, 6.523], [-4.596, 0.884, 6.523], [-7.66, 0.884, 6.523], [-12.256, -5.307, 7.852], [-7.66, -7.961, 7.852], [-10.724, -7.961, 7.852], [-10.724, -2.654, 7.852], [-6.128, -5.307, 7.852], [-9.192, -5.307, 7.852], [-9.192, -0.0, 7.852], [-4.596, -2.654, 7.852], [-7.66, -2.654, 7.852], [-7.66, 2.653, 7.852], [-3.064, -0.0, 7.852], [-6.128, -0.0, 7.852], [-7.66, -6.192, 9.13], [-10.724, -6.192, 9.13], [-6.128, -8.845, 9.13], [-6.128, -3.538, 9.13], [-9.192, -3.538, 9.13], [-4.596, -6.192, 9.13], [-4.596, -0.885, 9.13], [-7.66, -0.885, 9.13], [-3.064, -3.538, 9.13], [-9.192, -8.845, 9.13], [-6.128, 1.769, 9.13], [-1.532, -0.885, 9.13], [-6.128, -7.076, 10.205], [-9.192, -7.076, 10.205], [-12.256, -7.076, 10.205], [-4.596, -4.423, 10.205], [-7.66, -4.423, 10.205], [-10.724, -4.423, 10.205], [-3.064, -1.769, 10.205], [-6.128, -1.769, 10.205], [-9.192, -1.769, 10.205], [-7.66, -9.73, 10.205], [-4.596, 0.884, 10.205], [-7.66, 0.884, 10.205], [-4.596, -7.96, 12.492], [-7.66, -7.96, 12.492], [-10.724, -7.96, 12.492], [-3.064, -5.307, 12.492], [-6.128, -5.307, 12.492], [-9.192, -5.307, 12.492], [-1.532, -2.653, 12.492], [-4.596, -2.653, 12.492], [-7.66, -2.653, 12.492], [0.0, 0.0, 12.492], [-3.064, 0.0, 12.492], [-6.128, 0.0, 12.492], [-6.134, -7.088, 14.774], [-9.2, -7.084, 14.78], [-12.259, -7.083, 14.785], [-4.596, -4.428, 14.763], [-7.668, -4.429, 14.767], [-10.727, -4.432, 14.772], [-3.059, -1.768, 14.773], [-6.13, -1.767, 14.768], [-9.191, -1.771, 14.768], [-7.66, -9.734, 14.783], [-4.598, 0.885, 14.782], [-7.659, 0.885, 14.782], [-7.67, -6.201, 15.843], [-10.728, -6.202, 15.857], [-6.13, -8.854, 15.859], [-6.133, -3.54, 15.828], [-9.195, -3.546, 15.841], [-4.599, -6.201, 15.838], [-4.595, -0.884, 15.843], [-7.658, -0.886, 15.847], [-3.061, -3.542, 15.837], [-9.195, -8.851, 15.858], [-6.128, 1.765, 15.863], [-1.528, -0.888, 15.857], [-4.596, -7.972, 17.139], [-7.674, -7.97, 17.146], [-10.727, -7.97, 17.167], [-3.06, -5.319, 17.12], [-6.144, -5.312, 17.11], [-9.205, -5.316, 17.148], [-1.522, -2.662, 17.141], [-4.599, -2.654, 17.109], [-7.67, -2.654, 17.132], [0.002, -0.01, 17.16], [-3.059, -0.003, 17.147], [-6.13, -0.001, 17.153], [-6.148, -7.075, 18.396], [-9.207, -7.087, 18.45], [-12.255, -7.087, 18.462], [-4.608, -4.425, 18.357], [-7.686, -4.422, 18.408], [-10.72, -4.433, 18.432], [-3.049, -1.777, 18.398], [-6.142, -1.764, 18.405], [-9.181, -1.783, 18.43], [-7.662, -9.744, 18.446], [-4.598, 0.881, 18.446], [-7.653, 0.869, 18.474], [-7.671, -6.183, 19.496], [-10.73, -6.197, 19.554], [-6.135, -8.824, 19.489], [-6.138, -3.54, 19.434], [-9.195, -3.54, 19.541], [-4.615, -6.18, 19.431], [-4.577, -0.915, 19.469], [-7.655, -0.906, 19.548], [-3.085, -3.558, 19.437], [-9.186, -8.87, 19.554], [-6.126, 1.756, 19.558], [-1.527, -0.91, 19.527], [-4.675, -7.726, 21.732], [-7.648, -7.816, 21.788], [-10.638, -8.092, 21.873], [-3.277, -5.294, 21.694], [-6.122, -5.207, 21.613], [-9.21, -5.332, 21.958], [-1.834, -2.926, 21.853], [-4.613, -2.756, 21.559], [-7.499, -2.723, 21.92], [-0.056, 0.338, 21.886], [-3.038, -0.249, 21.783], [-5.804, -0.161, 21.836], [-15.73, -13.527, 24.778], [-13.767, -9.886, 24.528], [-11.692, -6.442, 24.75], [-18.505, -10.235, 24.752], [-16.46, -6.668, 24.761], [-20.548, -13.833, 24.778], [-18.173, -13.67, 28.494], [-16.106, -10.13, 28.456], [-14.09, -6.585, 28.487], [-13.298, -13.225, 28.484], [-11.284, -9.682, 28.474], [-9.228, -6.141, 28.52], [-15.745, -13.457, 32.066], [-13.703, -9.919, 32.066], [-11.66, -6.381, 32.066], [-18.554, -10.362, 32.066], [-16.511, -6.824, 32.066], [-20.597, -13.899, 32.066], [-18.171, -13.678, 35.608], [-16.128, -10.14, 35.608], [-14.086, -6.602, 35.608], [-13.32, -13.236, 35.608], [-11.277, -9.698, 35.608], [-9.235, -6.16, 35.608]]}, "work_of_adhesion_is_capped": "The calculated work to part is larger than the metal's own work of cohesion, so the work of adhesion is the latter. The work to part is the interface's, and a margin of under about 0.1 J/m² doesn't settle which would break first.", "notes_on_the_results": {"warnings": ["The ceramic's top, from which the height is taken, is at its highest Al, and 0.21 Å above the bare face's. Of the atoms in its outer 1 Å, 5 of 12 Al have risen by 0.11 to 0.21 Å and 2 of 12 Al have sunk by 0.14 to 0.19 Å. The rest have kept their heights within 0.1 Å.", "To fit the cell, the film's area is reduced by over 5%. The metal's surface energy is that strained film's. The comparison with measurements used unstrained ones, so it doesn't test this one.", "The work to part, the contact angle and any cap on the work of adhesion are the strained film's too. A thick film or a drop would shed the strain, and its values would need a less strained cell."]}, "run_times": ["search of a film's placings with PET-MAD (168 atoms): 163 s on 16 vCPUs (AMD EPYC).", "r²SCAN+rVV10 relaxation of a slab, 5 runs (24 to 168 atoms): 44 to 2,077 s each on 16 vCPUs (Intel Xeon).", "r²SCAN+rVV10 relaxation of a metal's crystal and slab, 2 runs (8 atoms): 9 to 15 s each on 16 vCPUs (AMD EPYC)."]}